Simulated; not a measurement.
{"formula": "In4GaSn", "space_group": "P4/mmm", "property": "plasma frequency and Fermi velocity", "method": {"name": "r²SCAN", "program": "The DFT code and BoltzTraP2 26.3.1", "known_error": "In our tests on 28 metals, its plasma frequencies missed the measured ones by 13% in the median and were mostly too high, most of all in the magnets Fe and FeSn, at 1.7 and 2.6 times the measured."}, "notes": ["BoltzTraP2 interpolated the bands from 2142 irreducible k-points. The sums over the Fermi surface are at 300 K, without spin–orbit coupling. The plasma frequency is Drude's, unscreened. All electrons are taken to have one mean free path λ, which isn't calculated. Correlations that make electrons heavier are left out.", "The remaining notes are on the crystal's structure and ground state.", "r²SCAN puts grey tin, the reference for Sn, about 0.1 eV per atom too far below white tin, the metal (against the real difference in Mehl et al., arXiv:2010.07168). So a metal's formation energy can be about 0.1 eV too high for each Sn atom, as our fit to measured intermetallics also finds, with a wide scatter. That changes its energy above the hull only where elemental Sn is a competing phase."], "structure": {"cell": {"a": 3.96, "c": 9.655}, "sites": [["In", "2g", 0, 0, 0.3265], ["In", "2h", 0.5, 0.5, 0.1569], ["Ga", "1a", 0, 0, 0], ["Sn", "1d", 0.5, 0.5, 0.5]], "relaxed_in": "r²SCAN", "starting_structure": "a calculated one from the Alexandria database"}, "values": {"plasma_frequency_eV": 9.48, "rms_fermi_velocity_1e5_m_per_s": 13.7, "resistivity_times_mean_free_path_1e-16_ohm_m2": 7.83, "lowest_plasma_frequency_eV": 9.39, "highest_plasma_frequency_eV": 9.66, "resistivity_times_mean_free_path_along_best_axis_1e-16_ohm_m2": 7.7, "resistivity_times_mean_free_path_along_worst_axis_1e-16_ohm_m2": 7.9}, "ground_state": {"method": "r²SCAN", "program": "dft", "energy_above_hull_meV_per_atom": 105, "magnetic_order": "none"}, "notes_on_the_results": {"notes": ["The plasma frequency is 9.39 eV in the ab plane and 9.66 along c, with a root mean square of 9.48. On their own k-mesh, these sums have 0.47 states per eV and atom at the Fermi level.", "The resistivity times λ is 7.90 × 10⁻¹⁶ Ω m² in the ab plane and 7.70 along c, with a harmonic mean of 7.83."]}, "run_times": {"this_property": ["r²SCAN single point with band energies, 2 runs (6 atoms, 294 k-points): 10 s (bands at 60 k-points) and 16 s (bands at 140 k-points) on 4 vCPUs (AMD EPYC).", "r²SCAN single point with band energies, 7 runs (6 atoms, 294 k-points): from 9 s (bands at 320 k-points) to 25 s (bands at 2,142 k-points) on 16 vCPUs (AMD EPYC), summing to 89 s.", "BoltzTraP2, band interpolation and Boltzmann transport, 5 runs (6 atoms, 8 bands): from 16 s (60 irreducible k-points) to 57 s (2,142 irreducible k-points) on 4 vCPUs (AMD EPYC), summing to 2.2 min.", "Together these used 34 vCPU-minutes."]}}